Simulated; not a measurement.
{"formula": "Zr3PdSb7", "space_group": "Pnma", "property": "electric field gradients and quadrupole couplings", "method": {"name": "r²SCAN", "program": "dft", "known_error": "In our tests on 74 crystals, 83 quadrupole couplings of various elements lay typically 10% from the measured ones, and within 25% four times in five, though small ones can be far off."}, "notes": ["The gradients are for atoms at rest. Vzz is the tensor's principal value of largest size. A coupling is the size of eQVzz/h, for the isotope's tabulated quadrupole moment Q (Stone, IAEA, INDC(NDS)-0833, 2021). A site's number counts its element's sites in the structure's order.", "Spin–orbit coupling is left out, which can move the gradients at and beside Sb. In our tests it moved some heavy elements' by next to nothing, and Bi's in Bi₂Se₃ by over half."], "caution": "Some of these results are doubtful; see the notes after them.", "values": {"sites": {"Zr1": {"Vzz_1e21_V_per_m2": -3.77, "asymmetry": 0.75, "isotope": "91Zr", "quadrupole_coupling_size_MHz": 16.0, "highest_NQR_line_MHz": 4.42}, "Zr2": {"Vzz_1e21_V_per_m2": -6.65, "asymmetry": 0.47, "isotope": "91Zr", "quadrupole_coupling_size_MHz": 28.3, "highest_NQR_line_MHz": 8.17}, "Zr3": {"Vzz_1e21_V_per_m2": -4.66, "asymmetry": 0.47, "isotope": "91Zr", "quadrupole_coupling_size_MHz": 19.8, "highest_NQR_line_MHz": 5.72}, "Pd": {"Vzz_1e21_V_per_m2": null}, "Sb1": {"Vzz_1e21_V_per_m2": -30.7, "asymmetry": 0.92, "Vzz_axis": "towards a neighbouring Pd", "isotope": "121Sb", "quadrupole_coupling_size_MHz": 403, "highest_NQR_line_MHz": 108}, "Sb2": {"Vzz_1e21_V_per_m2": -27.9, "asymmetry": 0.36, "Vzz_axis": "at 43° to its shortest bond (to Zr)", "isotope": "121Sb", "quadrupole_coupling_size_MHz": 366, "highest_NQR_line_MHz": 107}, "Sb3": {"Vzz_1e21_V_per_m2": -23.5, "asymmetry": 0.92, "Vzz_axis": "at 38° to its shortest bond (to Zr)", "isotope": "121Sb", "quadrupole_coupling_size_MHz": 308, "highest_NQR_line_MHz": 82.7}, "Sb4": {"Vzz_1e21_V_per_m2": 31.1, "asymmetry": 0.15, "Vzz_axis": "towards a neighbouring Pd", "isotope": "121Sb", "quadrupole_coupling_size_MHz": 408, "highest_NQR_line_MHz": 122}, "Sb5": {"Vzz_1e21_V_per_m2": 7.43, "asymmetry": 0.56, "Vzz_axis": "at 62° to its shortest bond (to Zr)", "isotope": "121Sb", "quadrupole_coupling_size_MHz": 97.5, "highest_NQR_line_MHz": 27.7}, "Sb6": {"Vzz_1e21_V_per_m2": -17.1, "asymmetry": 0.51, "Vzz_axis": "at 88° to its shortest bond (to Pd)", "isotope": "121Sb", "quadrupole_coupling_size_MHz": 225, "highest_NQR_line_MHz": 64.5}, "Sb7": {"Vzz_1e21_V_per_m2": -19.6, "asymmetry": 0.85, "Vzz_axis": "at 89° to its shortest bond (to Pd)", "isotope": "121Sb", "quadrupole_coupling_size_MHz": 258, "highest_NQR_line_MHz": 69.8}}}, "structure": {"cell": {"a": 17.752, "b": 3.979, "c": 14.634}, "sites": [["Zr", "4c", 0.1077, 0.25, 0.0873], ["Zr", "4c", 0.1303, 0.25, 0.5316], ["Zr", "4c", 0.1524, 0.25, 0.8105], ["Pd", "4c", 0.0643, 0.25, 0.3101], ["Sb", "4c", 0.2157, 0.25, 0.319], ["Sb", "4c", 0.2522, 0.25, 0.9798], ["Sb", "4c", 0.2724, 0.25, 0.6475], ["Sb", "4c", 0.4075, 0.25, 0.1763], ["Sb", "4c", 0.4284, 0.25, 0.4393], ["Sb", "4c", 0.4639, 0.25, 0.9289], ["Sb", "4c", 0.4802, 0.25, 0.6953]], "relaxed_in": "r²SCAN", "starting_structure": "a calculated one from the Materials Project"}, "ground_state": {"method": "r²SCAN", "program": "dft", "energy_above_hull_meV_per_atom": 2, "magnetic_order": "none"}, "notes_on_the_results": {"notes": ["In 10²¹ V/m², Vzz comes out as +0.81 (asymmetry 0.55) at Pd. That isn't given as a value, since it changes much with the k-points.", "At Sb5, a coarser mesh of k-points changes the gradient by 6%.", "By Löwdin's projections, Sb1's p orbital along the axis of Vzz holds 1.32 electrons, and the two across it 1.01 each on average; Sb2's p orbital along the axis of Vzz holds 1.32 electrons, and the two across it 1.06 each on average; Sb4's p orbital along the axis of Vzz holds 1.00 electrons, and the two across it 1.23 each on average. These counts move charge from anions to cations, so they compare only between sites with like neighbours, and to about 0.03 electron. In our tests such counts followed large changes of a gradient, but not always those of about 10%.", "At Zr1, Zr2 and Zr3, a coarser mesh of k-points may change the gradient by up to a quarter, or by 0.04 × 10²¹ V/m² where it is small.", "Where the asymmetry is near 1, Vzz's sign and axis say little."]}, "run_times": {"this_property": ["r²SCAN single point with electric field gradients, 2 runs (44 atoms): 68 s (56 k-points) and 74 s (108 k-points) on 16 vCPUs (AMD EPYC).", "r²SCAN single point (44 atoms, 108 k-points): 2.0 min on 16 vCPUs (AMD EPYC).", "Together these used 70 vCPU-minutes."]}}